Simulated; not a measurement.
{"material": "amorphous SiO₂/largely crystalline HfO₂ with an oxide layer of 50% Dy and 50% Po", "family": "dipole layers between amorphous silica and largely crystalline hafnia", "design": {"dopant": "Dy", "codopant": "Po", "share": 50}, "added_cations_1e14_per_cm2": {"Dy": 3.63, "Po": 3.63}, "method": "Learned potentials made this structure. NEP89 quenched the two films, and PET-MAD relaxed them, and then, with every mass set to 25 u, melted the middle of the stack at 5000 K, held it at 3200 K for 4.5 ps, cooled it to 1400 K in 9 ps and then to 100 K, and relaxed it. r²SCAN in our DFT code at 500 eV (PAW, Γ point, dipole correction) then relaxed it for up to 12 steps, towards 0.12 eV/Å. Atoms tagged 0 stayed where the potentials put them, and those tagged 2 moved as one body. The undoped stacks' and crystalline oxides' values were calculated beforehand in our DFT code, with the same PAW files. A threshold shift is the vacuum step of a blank, which is the same stack with a layer of HfO₂, less this stack's. The learned potential is poor for open 4f shells, so it melted Y in place of Dy, and only the DFT relaxation tells the two apart. There Dy is trivalent, with its 4f electrons held in the core, so their levels are left out of the gap.", "check_against_measurements": "This method missed its check: for six elements, differences between mean shifts were 0.32 V off, where 0.25 was allowed and predicting no change gives 0.44. That supports a large change's direction, and not its size. The other quantities are unchecked. Measured with Dy alone, in other stacks: about −0.25 V from a 1 nm cap, of which an unknown share reached the interface (Van Elshocht et al., Journal of Vacuum Science and Technology B 27, 209, 2009). No measured shift was compared for Po.", "limits": "There is no silicon channel, gate metal or fixed charge, and the layer was put at the interface by hand. The potentials have no explicit long-range electrostatics. PET-MAD's energies favour large dipoles more than r²SCAN's do, so it probably exaggerates differences between layers. The slab's free faces can set its gap. The melt's height is fixed by an assumed volume for each oxide, which the added thickness mostly repeats.", "note": "This is one small glass. Its step scatters from glass to glass by 0.6 to 1.2 V, depending on the layer, so only the mean of many is a prediction. A state's shares are as our DFT code divides it among the atoms, and another division would give other shares.", "caution": "Some of these results are doubtful; see the notes after them.", "zero_of_the_shifts": "The blank only adds HfO₂ to HfO₂, which should shift nothing, yet its vacuum step lies 0.26 ± 0.05 V from that of the stack with no layer, for an unknown cause. So the zero of these shifts is unsure by about that much, and those from the blank were mostly more negative than the measured ones.", "threshold_shift_of_all_cells_V": {"mean": -0.681, "standard_error": 0.073, "cells": 126, "mean_from_the_stack_with_no_layer": -0.402}, "left_out_of_the_mean_because": "the gap was under 0.2 eV", "r2SCAN": {"vacuum_step_hafnia_less_silica_eV": -2.428, "slab_gap_eV": 0.06, "highest_filled_state_shares": {"Si": 0.06, "O": 0.94, "Hf": 0.0, "Po": 0.0, "Dy": 0.0}, "lowest_empty_state_shares": {"Si": 0.01, "O": 0.46, "Hf": 0.06, "Po": 0.46, "Dy": 0.01}, "threshold_shift_V": 1.267, "largest_force_left_eV_per_angstrom": 0.087, "dopants": {"Dy": {"effective_coordination_number": 5.47, "oxygen_bond_angstrom": 2.281, "share_of_its_oxygens_on_Si": 0.63, "share_of_its_oxygens_on_Hf": 0.37}, "Po": {"effective_coordination_number": 3.63, "oxygen_bond_angstrom": 2.079, "share_of_its_oxygens_on_Si": 0.4, "share_of_its_oxygens_on_Hf": 0.53}}, "Si_O_Si_bridges": 40, "oxygens_on_one_Si": 16, "O_O_bonds": 0}, "structure_from_the_learned_potentials": {"cell_angstrom": [10.5, 10.5, 30.0], "elements": "Si Si O O Si O Si O Si Si O O O O O O Si O O Si O O Si O O O O O Si O O O O Si O O Si Si O O Si O Si Si O O Si Si O O O O O O Si O O O O O O O Si O O Si O Si Si O O Si O O O O O O Hf O Hf O O O Hf O O O O O O O Hf O O Hf O O O Hf O Hf Hf Hf Hf O Hf O Hf Hf O Hf O O O O O Hf O O Hf Hf O O Hf Hf O O O O O O O O O Hf Hf O O O Hf O Hf Hf O O O O Po Dy O Dy O O Dy O O O Po Po Po Dy O O O O", "tags": "0101000011100001110111100100111111100110000111000101011000111001111011102221111221112111112212221111212212212112212121122121211112111222112111121111111111111111111111", "positions_angstrom": [[4.026, 0.804, 6.279], [7.879, 3.851, 11.83], [7.85, 9.579, 5.433], [10.478, 6.153, 13.43], [6.425, 9.243, 6.191], [7.815, 1.216, 8.647], [9.622, 6.257, 6.108], [5.628, 2.714, 8.927], [4.98, 8.029, 11.024], [1.771, 3.25, 10.364], [2.248, 6.055, 11.925], [0.784, 2.546, 5.588], [5.471, 4.987, 5.64], [0.204, 5.222, 5.408], [9.85, 6.064, 7.727], [4.399, 7.147, 7.997], [6.982, 2.152, 9.686], [1.855, 9.968, 9.678], [6.724, 6.075, 7.7], [5.631, 6.579, 8.813], [0.504, 4.221, 9.909], [3.353, 3.861, 10.307], [1.622, 6.358, 13.439], [9.876, 7.841, 5.762], [8.093, 5.905, 5.599], [5.093, 9.641, 10.95], [2.8, 4.302, 5.528], [1.184, 4.244, 7.601], [9.021, 6.556, 12.732], [5.01, 7.372, 12.473], [1.428, 6.437, 9.254], [2.073, 2.002, 9.366], [8.3, 9.009, 15.59], [4.608, 3.994, 9.226], [5.406, 5.25, 9.835], [3.598, 0.368, 7.813], [8.024, 10.09, 8.557], [2.1, 7.023, 10.585], [6.164, 7.573, 10.004], [4.524, 2.376, 6.123], [1.084, 0.961, 5.892], [5.212, 10.276, 5.807], [9.383, 9.387, 6.003], [8.912, 9.436, 11.57], [8.559, 2.879, 12.971], [6.461, 1.372, 11.019], [1.238, 4.073, 5.989], [2.177, 0.593, 8.602], [4.113, 4.438, 7.78], [7.628, 6.379, 16.462], [6.049, 7.687, 5.792], [3.541, 7.643, 10.337], [2.629, 0.649, 5.411], [8.295, 9.628, 10.095], [8.407, 10.198, 14.465], [6.734, 9.429, 7.793], [9.28, 9.691, 7.608], [1.032, 0.646, 7.479], [7.961, 3.302, 10.29], [1.441, 2.756, 11.834], [1.109, 8.13, 11.217], [10.432, 10.447, 5.31], [4.257, 4.004, 6.223], [8.059, 9.942, 12.859], [6.336, 3.932, 12.348], [1.354, 9.71, 11.188], [10.362, 10.311, 11.602], [0.467, 5.274, 8.621], [6.797, 6.757, 15.083], [9.292, 6.67, 19.52], [0.751, 8.816, 18.026], [6.55, 6.152, 6.106], [5.437, 9.772, 23.878], [7.903, 8.353, 22.535], [2.888, 9.896, 23.991], [1.273, 4.588, 18.328], [3.146, 2.717, 16.753], [0.124, 1.207, 21.951], [2.634, 3.108, 18.588], [10.41, 9.924, 24.034], [9.739, 1.35, 23.681], [1.332, 9.917, 20.343], [0.121, 8.157, 21.953], [1.446, 6.638, 16.691], [9.506, 4.687, 23.548], [7.146, 0.628, 15.027], [4.119, 10.3, 19.34], [6.609, 6.523, 20.382], [4.385, 3.335, 14.118], [0.116, 4.872, 21.86], [2.999, 6.554, 23.919], [7.927, 4.501, 22.364], [5.337, 1.195, 19.937], [0.502, 3.012, 23.828], [8.372, 6.379, 24.009], [6.659, 9.958, 22.308], [5.848, 8.115, 15.324], [4.233, 2.942, 19.945], [5.391, 4.782, 21.932], [2.491, 6.402, 18.483], [5.467, 1.297, 22.072], [5.039, 8.346, 19.732], [4.142, 8.236, 23.43], [1.832, 3.008, 22.302], [2.623, 3.235, 14.978], [2.655, 8.263, 22.015], [1.544, 9.959, 22.385], [9.29, 10.036, 19.925], [4.194, 1.05, 23.682], [10.484, 1.187, 19.678], [0.39, 3.376, 15.108], [9.564, 8.028, 23.586], [0.312, 6.439, 23.89], [4.293, 10.212, 16.415], [2.732, 4.801, 22.075], [2.46, 5.223, 14.225], [5.72, 1.74, 24.69], [5.1, 4.917, 19.918], [2.509, 10.218, 12.184], [8.59, 2.959, 24.39], [6.868, 6.328, 22.492], [10.39, 4.73, 19.758], [7.978, 0.869, 22.96], [1.283, 3.026, 20.305], [4.262, 4.937, 23.584], [7.597, 6.306, 18.507], [4.958, 0.763, 13.353], [9.482, 1.434, 17.962], [4.025, 6.612, 20.074], [3.418, 3.014, 23.753], [1.838, 7.857, 14.092], [3.441, 8.181, 18.264], [9.202, 3.057, 19.889], [5.49, 6.766, 23.866], [2.672, 1.145, 22.161], [1.625, 6.463, 22.321], [8.112, 2.785, 18.118], [5.291, 8.328, 21.791], [5.95, 4.292, 24.37], [1.285, 6.542, 20.124], [2.669, 10.006, 17.834], [6.372, 7.973, 18.252], [10.414, 8.488, 19.846], [6.779, 2.806, 23.45], [9.126, 7.856, 11.813], [8.028, 6.812, 13.976], [9.906, 0.222, 14.503], [1.853, 9.731, 15.971], [0.491, 8.248, 15.916], [6.415, 2.594, 14.17], [6.488, 1.704, 18.467], [4.6, 5.265, 12.911], [5.842, 5.563, 14.658], [2.141, 1.476, 14.276], [0.122, 1.861, 13.314], [1.735, 1.211, 18.489], [6.437, 10.015, 20.34], [9.194, 4.686, 17.849], [9.434, 4.676, 15.738], [6.391, 9.636, 16.592], [4.458, 0.95, 11.434], [3.242, 10.065, 14.313], [6.709, 4.519, 18.753], [3.787, 4.884, 18.317], [8.584, 5.31, 11.826], [7.968, 3.273, 15.994]]}, "structure_after_r2SCAN": {"cell_angstrom": [10.5, 10.5, 30.0], "elements": "Si Si O O Si O Si O Si Si O O O O O O Si O O Si O O Si O O O O O Si O O O O Si O O Si Si O O Si O Si Si O O Si Si O O O O O O Si O O O O O O O Si O O Si O Si Si O O Si O O O O O O Hf O Hf O O O Hf O O O O O O O Hf O O Hf O O O Hf O Hf Hf Hf Hf O Hf O Hf Hf O Hf O O O O O Hf O O Hf Hf O O Hf Hf O O O O O O O O O Hf Hf O O O Hf O Hf Hf O O O O Po Dy O Dy O O Dy O O O Po Po Po Dy O O O O", "tags": "0101000011100001110111100100111111100110000111000101011000111001111011102221111221112111112212221111212212212112212121122121211112111222112111121111111111111111111111", "positions_angstrom": [[4.026, 0.804, 6.279], [7.88, 3.86, 11.743], [7.85, 9.579, 5.433], [10.428, 6.106, 13.339], [6.425, 9.243, 6.191], [7.815, 1.216, 8.647], [9.622, 6.257, 6.108], [5.628, 2.714, 8.927], [5.034, 7.949, 11.043], [1.786, 3.256, 10.399], [2.227, 6.024, 11.825], [0.784, 2.546, 5.588], [5.471, 4.987, 5.64], [0.204, 5.222, 5.408], [9.85, 6.064, 7.727], [4.327, 7.147, 8.011], [6.977, 2.142, 9.664], [1.799, 9.926, 9.614], [6.724, 6.075, 7.7], [5.572, 6.617, 8.743], [0.531, 4.227, 9.92], [3.389, 3.828, 10.342], [1.579, 6.292, 13.328], [9.876, 7.841, 5.762], [8.093, 5.905, 5.599], [5.244, 9.535, 11.287], [2.8, 4.302, 5.528], [1.184, 4.244, 7.601], [8.975, 6.514, 12.636], [5.109, 7.142, 12.419], [1.474, 6.427, 9.199], [2.069, 1.958, 9.453], [8.193, 8.922, 15.432], [4.622, 4.006, 9.215], [5.377, 5.271, 9.848], [3.598, 0.368, 7.813], [8.024, 10.09, 8.557], [2.11, 7.052, 10.52], [6.164, 7.577, 9.955], [4.524, 2.376, 6.123], [1.084, 0.961, 5.892], [5.212, 10.276, 5.807], [9.383, 9.387, 6.003], [8.867, 9.461, 11.556], [8.57, 2.98, 12.951], [6.461, 1.338, 10.986], [1.238, 4.073, 5.989], [2.177, 0.593, 8.602], [4.113, 4.438, 7.78], [7.5, 6.217, 16.289], [6.049, 7.687, 5.792], [3.517, 7.776, 10.454], [2.629, 0.649, 5.411], [8.278, 9.612, 10.083], [8.31, 10.206, 14.424], [6.734, 9.429, 7.793], [9.28, 9.691, 7.608], [1.032, 0.646, 7.479], [8.005, 3.256, 10.239], [1.465, 2.829, 11.899], [1.028, 8.091, 11.14], [10.432, 10.447, 5.31], [4.257, 4.004, 6.223], [8.005, 10.038, 12.799], [6.322, 3.856, 12.194], [1.312, 9.666, 11.12], [10.338, 10.306, 11.581], [0.467, 5.274, 8.621], [6.654, 6.527, 14.898], [9.146, 6.541, 19.318], [0.557, 8.726, 17.795], [6.55, 6.152, 6.106], [5.289, 9.596, 23.643], [7.755, 8.177, 22.3], [2.74, 9.719, 23.756], [1.154, 4.405, 18.065], [3.128, 2.602, 16.509], [-0.014, 1.038, 21.72], [2.526, 2.944, 18.32], [10.262, 9.747, 23.799], [9.591, 1.173, 23.446], [1.216, 9.739, 20.096], [-0.025, 7.981, 21.718], [1.189, 6.528, 16.513], [9.358, 4.51, 23.313], [7.042, 0.599, 15.002], [3.992, 10.128, 19.12], [6.446, 6.349, 20.159], [4.25, 3.227, 13.806], [-0.031, 4.703, 21.627], [2.851, 6.377, 23.684], [7.779, 4.325, 22.129], [5.212, 1.011, 19.71], [0.355, 2.836, 23.592], [8.224, 6.202, 23.774], [6.511, 9.781, 22.073], [5.738, 7.9, 15.138], [4.108, 2.761, 19.688], [5.247, 4.586, 21.699], [2.352, 6.219, 18.241], [5.319, 1.12, 21.837], [4.882, 8.163, 19.515], [3.994, 8.059, 23.194], [1.684, 2.832, 22.067], [2.546, 3.139, 14.743], [2.507, 8.086, 21.78], [1.396, 9.782, 22.15], [9.153, 9.891, 19.737], [4.046, 0.873, 23.447], [10.352, 1.036, 19.438], [0.312, 3.262, 15.006], [9.416, 7.852, 23.351], [0.164, 6.262, 23.655], [4.204, 10.032, 16.276], [2.584, 4.624, 21.839], [2.378, 5.148, 14.12], [5.572, 1.563, 24.454], [4.959, 4.73, 19.684], [2.47, 10.177, 12.095], [8.442, 2.782, 24.155], [6.72, 6.151, 22.256], [10.284, 4.553, 19.517], [7.83, 0.692, 22.725], [1.154, 2.877, 20.065], [4.114, 4.76, 23.348], [7.468, 6.135, 18.308], [4.91, 0.753, 13.346], [9.364, 1.265, 17.728], [3.876, 6.42, 19.854], [3.27, 2.837, 23.517], [1.788, 7.788, 13.976], [3.277, 8.003, 18.058], [9.078, 2.87, 19.669], [5.343, 6.589, 23.63], [2.524, 0.968, 21.925], [1.478, 6.286, 22.085], [7.997, 2.623, 17.892], [5.142, 8.154, 21.563], [5.802, 4.115, 24.134], [1.147, 6.35, 19.878], [2.5, 9.83, 17.673], [6.222, 7.81, 18.049], [10.251, 8.334, 19.617], [6.631, 2.63, 23.215], [9.082, 7.901, 11.871], [7.953, 6.617, 13.873], [9.82, 0.196, 14.504], [1.728, 9.637, 15.807], [0.369, 8.182, 15.692], [6.321, 2.628, 14.085], [6.402, 1.514, 18.273], [4.514, 5.097, 12.583], [5.784, 5.261, 14.48], [2.024, 1.348, 14.166], [0.041, 1.772, 13.21], [1.621, 1.074, 18.266], [6.29, 9.826, 20.106], [9.091, 4.549, 17.674], [9.353, 4.547, 15.554], [6.253, 9.429, 16.4], [4.521, 0.832, 11.412], [3.165, 10.003, 14.192], [6.591, 4.336, 18.55], [3.67, 4.73, 18.072], [8.555, 5.333, 11.646], [7.884, 3.167, 15.82]]}, "notes_on_the_results": {"known_limit": "Where our DFT code holds a lanthanide's 4f shell in the core, it uses pslibrary's PAW files with an added f projector. That projector was set by agreement with VASP, so a repeat in VASP isn't wholly independent. "}, "run_times": ["melt and quench of 2 cells with the learned potential PET-MAD, 64 runs (166 atoms): 2,064 to 7,037 s each on 4 vCPUs (AMD EPYC, Intel Xeon).", "r²SCAN relaxation in our DFT code, 128 runs (166 atoms): 518 to 2,985 s each on 16 vCPUs (AMD EPYC, Intel Xeon).", "HSE06 single point in our DFT code, 4 runs (166 atoms): 875 to 1,582 s each on 16 vCPUs (AMD EPYC, Intel Xeon)."]}